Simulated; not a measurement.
{"formula": "Au2(Se2O5)(SeO3)2", "space_group": "C2/c", "property": "point defect", "of": {"defect": "S on O's site", "site": ["O", "8f", 0.0966, 0.0102, 0.499]}, "method": {"name": "HSE06 supercell at one k-point, with the atoms held where r²SCAN left them after a search in PBEsol, and corrected for its size", "program": "VASP 6.6.1, with our DFT code for the band gap and the permittivities, and pydefect 0.10.1 for the correction"}, "notes": ["An electron that might trap itself beside it wasn't sought. Only the nearest neighbours are listed, so longer bonds may be left out.", "The remaining notes are on the crystal's structure and ground state.", "In our tests on compounds of Rh, Ir, Pd, Pt or Au with oxygen or a halogen, the gap in r²SCAN was typically 30 to 50% narrower than HSE06's, which may itself be too wide."], "caution": "Some of these results are doubtful; see the notes after them.", "values": {"host_band_gap_eV": 2.98, "stable_charges": [2, 0], "transition_levels": [{"charges": "+2/0", "above_valence_band_eV": 1.28, "below_conduction_band_eV": 1.7}]}, "structure": {"cell": {"a": 20.503, "b": 4.189, "c": 13.412, "beta": 115.25}, "sites": [["Au", "4a", 0, 0, 0], ["Au", "4c", 0.25, 0.25, 0], ["Se", "8f", 0.0757, 0.2509, 0.2486], ["Se", "8f", 0.1675, 0.2377, 0.5877], ["O", "4e", 0, 0.0173, 0.25], ["O", "8f", 0.0342, 0.3575, 0.1096], ["O", "8f", 0.0966, 0.0102, 0.499], ["O", "8f", 0.1285, 0.0451, 0.7537], ["O", "8f", 0.1772, 0.4122, 0.4777], ["O", "8f", 0.2337, 0.0501, 0.1243]], "relaxed_in": "r²SCAN", "starting_structure": "a measured one from the Crystallography Open Database"}, "ground_state": {"method": "r²SCAN", "program": "our DFT code", "energy_above_hull_meV_per_atom": 0, "magnetic_order": "none"}, "notes_on_the_results": {"notes": ["Charges from +2 to −2 were calculated, in a supercell of 102 atoms whose images lie 12.0 Å apart. There, at one mean-value k-point, away from Γ, VASP relaxed 19 defect structures with PBEsol, and then, with r²SCAN, the best at each charge that the defect held. A relaxation stops, often at its first step in the second functional, once it is predicted to gain under 4 meV more in the first or 8 meV in the second, and that gain is counted. One that runs out of steps may have up to 50 meV left. The size correction (after Kumagai and Oba) uses a static permittivity of 5.4 to 10.7 by axis. Of three sites it is on the one that is lowest at a charge of 0, by 0.32 and 0.32 eV in PBEsol. Its other charges were started only there, and on another site its levels may differ. Of the six sites that O has, only three were calculated.", "VASP then ran HSE06 on four of the defect's structures and on the perfect cell, with the atoms held. Those are the states that were stable in r²SCAN or might become so, and the hybrid hasn't tested any other charge. The valence-band top is the perfect cell's highest level, moved by r²SCAN's step from its k-point to the true top, and the gap of 3.0 eV is HSE06's by our DFT code. These values leave out spin–orbit coupling, which widens the ground state's gap by 0.05 eV.", "As the Fermi level rises through the gap, the defect's charge goes from +2 to 0. (+2/0) lies 1.28 eV above the valence-band top and 1.70 eV below the conduction-band bottom. It takes more than one electron at once (negative U), and there the charge +1 lies 0.64 eV higher. No negative state was found to be stable in the gap.", "Counting from the valence-band top, the study from r²SCAN's energies, in the same gap, has (+2/0) at 1.25 eV.", "At a charge of 0, it has 1 Se at 2.19 Å and 1 Au at 2.22 Å, where O had 1 Se at 1.72 Å and 1 Au at 1.99 Å, and lies 0.5 Å off the site. At a charge of +2, it has 1 O at 1.53 Å, where O had 1 Se at 1.72 Å and 1 Au at 1.99 Å (of which 1 Au is now 2.23 Å away and 1 Se is now 2.45 Å away), and lies 0.7 Å off the site, and 2 O atoms have moved 1.0 to 1.2 Å off their sites.", "At a charge of +2, HSE06 leaves a force of 0.9 eV/Å, net of any in the perfect cell, on an atom, so that state might gain up to some tenths of an eV by relaxing.", "HSE06 often makes so wide a gap too narrow, by a few tenths of an eV or, in the widest, by over 2 eV, so levels may lie further from one edge or both than is given, and one just inside the true gap may be missed."], "on_the_method": {"known_error": "This sort of defect wasn't checked systematically, but donors' levels deeper than 0.1 eV were 0.3 eV from measured ones on average, and anion vacancies' 0.5 eV."}}, "run_times": {"this_property": ["Our DFT code, r²SCAN single point (34 atoms, 24 k-points): 18 s on 4 vCPUs (AMD EPYC).", "Our DFT code, HSE06 single point with band energies (34 atoms, 24 k-points, bands at 3 k-points): 4.2 min on 32 vCPUs (AMD EPYC).", "Our DFT code, r²SCAN single point with band energies (34 atoms, 48 k-points, bands at 4 k-points): 16 s on 16 vCPUs (AMD EPYC).", "Our DFT code, r²SCAN DFPT Γ-point phonons, permittivity and Born charges with their ground state (34 atoms, 40 k-points, further k-points of its own for the field's response): 3.6 min on 16 vCPUs (AMD EPYC).", "pydefect, finite-size charge corrections, 24 runs: 2 to 9 s each on 4 vCPUs, summing to 74 s.", "Its runs, timed or not, include those on the perfect crystal, and the semilocal search for the defect's structures."]}}